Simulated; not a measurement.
{"formula": "K2Bi(CO3)(PO4)", "space_group": "P2_1/m", "property": "band gap", "method": {"name": "HSE06, without phonons or spin–orbit coupling, but for the values that name the coupling", "program": "dft", "known_error": "In our tests on 56 compounds of Tl, Pb or Bi, HSE06 without spin–orbit coupling missed the measured gap by 0.5 eV on average, and was usually too wide."}, "notes": ["HSE06's band edges were sought on its k-mesh, at points where the ground state's bands lie at or near their edges, and where its own levels pointed to a narrower gap. So a place that symmetry doesn't fix is usually taken from those bands, and is only rough.", "The change that spin–orbit coupling makes to the gap is from HSE06 made self-consistent with it.", "In our tests on 16 gaps under 4 eV, HSE06 with the coupling was 0.2 eV narrower than measured on average, and it can be 1 eV narrower in an ionic crystal.", "Coordinates of k are in the reciprocal axes of the conventional cell."], "values": {"band_gap_eV": 5.31, "gap_type": "indirect", "valence_top_at": "near k = (0.03, 0.46, 0.06)", "conduction_bottom_at": "near k = (0.5, 0.47, 0)", "least_direct_gap_eV": 5.36, "least_direct_gap_at": "near k = (0.49, 0.49, 0.02)", "band_gap_with_spin_orbit_eV": 4.48, "least_direct_gap_with_spin_orbit_eV": 4.54}, "structure": {"cell": {"a": 5.898, "b": 7.091, "c": 9.833, "beta": 91.49}, "sites": [["K", "4f", 0.2617, 0.0151, 0.2164], ["Bi", "2e", 0.1862, 0.25, 0.6062], ["C", "2e", 0.2527, 0.25, 0.8835], ["P", "2e", 0.7413, 0.25, 0.4161], ["O", "2e", 0.0546, 0.25, 0.8181], ["O", "2e", 0.2702, 0.25, 0.0094], ["O", "2e", 0.4849, 0.25, 0.3942], ["O", "2e", 0.4258, 0.25, 0.8033], ["O", "2e", 0.8007, 0.25, 0.5729], ["O", "4f", 0.144, 0.5745, 0.6467]], "relaxed_in": "r²SCAN", "starting_structure": "a calculated one from the Materials Project"}, "ground_state": {"method": "r²SCAN", "program": "dft", "energy_above_hull_meV_per_atom": 10, "band_gap_eV": 4.45, "band_gap_with_spin_orbit_eV": 3.64, "magnetic_order": "none"}, "run_times": {"this_property": ["HSE06 single point with band energies, 2 runs (24 atoms): 54 s (12 k-points, bands at 5 k-points) and 59 s (18 k-points, bands at 9 k-points) on 16 vCPUs (Intel Xeon).", "HSE06+SOC single point with band energies (24 atoms, 12 k-points, bands at 5 k-points): 96 s on 32 vCPUs (Intel Xeon).", "Together these used 81 vCPU-minutes."]}}